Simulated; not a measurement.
{"step": "Ge–H + NH₃ → Ge–NH₂ + H₂", "site": "a dangling bond on Ge, backed by two Ge and one O", "place": "0.9 Å into the Ge from interface 1, Ge(001) under GeO₂", "stack": "GeO₂ on Ge(001)", "series": ["a molecule that takes the H off one passivated site (at H99, a dangling bond on Ge, backed by two Ge and one O) in a stack of GeO₂ on Ge(001), by the molecule", "the step X–H + NH₃ → X–NH₂ + H₂ (X is the site's own atom), at the dangling bonds in a stack of GeO₂ on Ge(001)"], "model": "The clean cell has 193 atoms and is 11.4 × 11.4 Å in the plane. It repeats 18 Å of Ge and 11 Å of amorphous GeO₂, with no vacuum. In the plane the Ge has r²SCAN's lattice constant (a = 5.677 Å). The film is one small, fully bonded network of about 3.6 g/cm³, which stands in for the glass. The channel's atoms with one, two and three bonds to O number 4, 4 and 0 at interface 1, and 1, 4 and 3 at interface 2. The cell is one of 48 networks that were annealed by switching bonds under a model of springs, with six H atoms on chosen sorts of site. The learned potential PET-MAD relaxed the lowest, and r²SCAN chose among eight for a low energy, a clean gap, a small field in the channel and a usual density. The cell was aged until 47 anneals and pushes with PET-MAD proposed nothing that r²SCAN put 0.01 eV lower. r²SCAN then relaxed its atoms and its period. A real interface has many local structures, and this is only one.", "method": "Plane-wave PAW DFT in our DFT code, with waves that fade out about a cutoff of 510 eV and end at 561, the one k-point (¼, ¼, ¼) and 0.01 eV of Gaussian smearing. A model of springs sketched routes for this step, with its possible partners and the sides from which they meet. PET-MAD and another learned potential followed those, and proposed 4 routes. The meta-GGA r²SCAN took a single point at each one's top, and relaxed the ends of each, with all atoms free in a fixed lattice. It ran a climbing-image nudged elastic band of five inner images on 1 of them. The screened hybrid HSE06 then relaxed that route's ends and band again. The values in the double range-separated hybrid HISS are single points on HSE06's structures. The values in r²SCAN+rVV10 and the GGA RPBE are single points on r²SCAN's structures. The periodic images of each stage's fitted dipole are removed by this study's own model of layered dielectrics. Every functional's start, top and end were solved with a search for lower electronic states. This is one step at one site of one model, and another mechanism can be lower. The energies have no vibrations, tunnelling or temperature.", "known_errors": "Against 10 measured activation energies of H₂'s reaction with dangling bonds and of the H's loss, with zero-point terms, HSE06 was 0.35 eV off on average (16% of their size). That missed our marks, but beat predicting no change between like cases. The others' mean misses were: HISS 0.36 eV (17%), r²SCAN 0.39 eV (18%). At the Si and Ge of a channel, its barriers counted from H₂ in the gas were on average 0.33 eV too low (21%), and its energies to free an H atom 0.48 eV too high (18%). Some of the measured barriers count from H₂ dissolved in the oxide, which could move that first error by 0.1 eV (6%) either way. Those are all in Si, SiGe, SiC or SiO₂, and no other material's, passivant's or step's energy was checked. In 162 cases drawn at random, a wider search from another seed found a top over 0.1 eV lower in r²SCAN for 11, by up to 1.05 eV (65% of its barrier). In 124 cases, VASP's r²SCAN barrier on the same structures differed by 0.01 eV on average (0.9%).", "notes": ["In HSE06 and r²SCAN the step between the relaxed ends differs from its name, as Ge90–N195 also breaks and Ge126–N195 also forms.", "In HSE06 and r²SCAN the program warned that an end may lie above its minimum, which would make the barrier from it too low.", "In HSE06 and r²SCAN an atom over 5 Å away moves by over 0.4 Å between the ends, so the energies may include a change in the stack itself.", "In HSE06 the path passes a well of at least 0.56 eV, so it is more than one step, and only one of its tops was climbed.", "In HSE06 the path dips at least 0.08 eV under its start on that side of the top, so the barrier from that dip is higher.", "In r²SCAN the path passes a well of at least 0.65 eV, so it is more than one step, and only one of its tops was climbed.", "In r²SCAN the path dips at least 0.20 eV under its start on that side of the top, so the barrier from that dip is higher."], "conventions": "The reaction energy is the end's less the start's. Each is this route's own local minimum, with the reactants or the products side by side, and their lowest form can lie well under it. Atoms keep their numbers in the clean stack, but for added ones and the site's own H, which follow those, and z runs across the layers. Each near atom is given in one periodic image, so a bond may cross the cell's edge. An IAO charge is an atom's charge in our DFT code's intrinsic atomic orbitals.", "bonds_in_HSE06": {"broken": ["Ge90–N195", "Ge91–H194", "N195–H198"], "formed": ["Ge91–N195", "Ge126–N195", "H194–H198"]}, "barrier_eV": {"HSE06": 1.49, "HISS": 1.68, "r²SCAN": 1.4, "r²SCAN+rVV10": 1.38, "RPBE": 1.26}, "reverse_barrier_eV": {"HSE06": 1.93, "HISS": 2.12, "r²SCAN": 1.94, "r²SCAN+rVV10": 1.93, "RPBE": 1.75}, "reaction_energy_eV": {"HSE06": -0.44, "HISS": -0.45, "r²SCAN": -0.54, "r²SCAN+rVV10": -0.55, "RPBE": -0.49}, "eV over the neutral passivated site alone and NH₃ in the gas": {"start": {"HSE06": 0.73, "HISS": 0.69, "r²SCAN": 0.47, "r²SCAN+rVV10": 0.21, "RPBE": 1.36}, "top": {"HSE06": 2.23, "HISS": 2.37, "r²SCAN": 1.87, "r²SCAN+rVV10": 1.58, "RPBE": 2.62}, "end": {"HSE06": 0.3, "HISS": 0.25, "r²SCAN": -0.06, "r²SCAN+rVV10": -0.35, "RPBE": 0.87}}, "agreement_of_the_functionals": {"spread_of_the_barrier": "0.42 eV, or 28% of HSE06's barrier", "all_give_the_reaction_energy_one_sign": true}, "paths": {"HSE06": {"distance_along_it_angstrom": [0.0, 2.62, 5.76, 8.1, 9.82, 12.3, 15.18], "uncorrected_energy_eV": [0.0, 0.48, -0.08, 0.55, 1.49, 0.06, -0.45], "lengths_angstrom": {"Ge90–N195": [2.15, 3.24, 3.72, 4.1, 4.24, 3.94, 4.32], "Ge91–H194": [1.51, 1.53, 1.52, 1.7, 2.55, 3.23, 3.48], "Ge91–N195": [3.24, 2.18, 1.94, 1.92, 1.85, 1.85, 1.92], "Ge126–N195": [3.81, 3.53, 3.25, 3.18, 3.3, 2.67, 2.01], "H194–H198": [2.05, 2.45, 2.8, 2.55, 1.07, 0.74, 0.74], "N195–H198": [1.02, 1.02, 1.02, 1.02, 1.29, 2.92, 2.89]}}, "r²SCAN": {"distance_along_it_angstrom": [0.0, 2.89, 6.09, 8.18, 9.9, 12.52, 15.41], "uncorrected_energy_eV": [0.0, 0.45, -0.2, 0.47, 1.4, -0.04, -0.54], "lengths_angstrom": {"Ge90–N195": [2.16, 3.32, 3.79, 4.06, 4.24, 3.93, 4.28], "Ge91–H194": [1.51, 1.54, 1.52, 1.67, 2.56, 3.28, 3.49], "Ge91–N195": [3.25, 2.1, 1.94, 1.93, 1.86, 1.86, 1.93], "Ge126–N195": [3.83, 3.49, 3.24, 3.2, 3.32, 2.64, 2.01], "H194–H198": [2.04, 2.51, 2.8, 2.44, 1.07, 0.74, 0.74], "N195–H198": [1.02, 1.02, 1.02, 1.02, 1.3, 2.96, 2.9]}}}, "hydrogen's_vibrations_in_r²SCAN": {"moving_atoms_with_all_others_held": ["H194", "H198"], "harmonic_modes_per_cm": {"start": [669, 722, 992, 1239, 2211, 3355], "top": ["1408i", 620, 712, 1332, 1381, 1550], "end": [189, 249, 314, 444, 545, 4405]}, "zero_point_energy_to_add_eV": {"barrier": {"H": -0.223, "D": -0.158}, "reverse_barrier": {"H": -0.034, "D": -0.024}, "reaction_energy": {"H": -0.189, "D": -0.133}}}, "rates": {"about": "Estimates as (kT/h) exp(−barrier/kT), with any zero-point term above, and with no entropy or tunnelling. They are for atoms that already lie as at that end, so the supply of a reactant isn't in them. A barrier under 0.15 eV has none, nor has a path with no top between its ends, or an end that is held or that lies over a dip. The isotope ratio is from the harmonic partition functions of the modes above. An error of 0.1 eV is a factor of 18 at 125 °C, and of 6 at 400 °C.", "forward at 125 °C": {"log10_per_second": {"HSE06": -3.1, "HISS": -5.5}, "spread_in_decades": 2.4, "rate_over_that_with_D_for_every_moving_H": 6.8}, "forward at 400 °C": {"log10_per_second": {"HSE06": 3.7, "HISS": 2.2}, "spread_in_decades": 1.5, "rate_over_that_with_D_for_every_moving_H": 3.1}, "reverse at 125 °C": {"log10_per_second": {"HSE06": -11.1, "HISS": -13.5, "r²SCAN": -11.2, "r²SCAN+rVV10": -11.1, "RPBE": -8.8}, "spread_in_decades": 4.7, "rate_over_that_with_D_for_every_moving_H": 2.7}, "reverse at 400 °C": {"log10_per_second": {"HSE06": -1.0, "HISS": -2.5, "r²SCAN": -1.1, "r²SCAN+rVV10": -1.0, "RPBE": 0.3}, "spread_in_decades": 2.8, "rate_over_that_with_D_for_every_moving_H": 2.3}}, "electrons_in_HSE06": {"gap of Ge, eV": 0.67, "start": {"iao_charges": {"H194": -0.07, "N195": -0.74, "H196": 0.32, "H197": 0.31, "H198": 0.32, "Ge91": 0.57}}, "top": {"iao_charges": {"H194": -0.28, "N195": -0.74, "H196": 0.32, "H197": 0.31, "H198": 0.22, "Ge91": 0.78}, "localised orbitals over the valence edge of Ge": [{"eV": -0.56, "spin": "both", "filling": 1.0, "largest_shares": {"H194": 0.19, "Ge75": 0.1, "Ge88": 0.07, "Ge96": 0.06}}]}, "end": {"iao_charges": {"H194": 0.02, "N195": -0.74, "H196": 0.32, "H197": 0.32, "H198": -0.03, "Ge91": 0.81}}}, "ends_in_HSE06": {"start": [{"atom": "H194", "bonds_angstrom": {"Ge91": 1.512}}, {"atom": "N195", "bonds_angstrom": {"H197": 1.015, "H198": 1.016, "H196": 1.018, "Ge90": 2.155}, "bond_angles_degrees": [102.7, 105.0, 105.9, 106.5, 111.9, 123.5]}, {"atom": "H196", "bonds_angstrom": {"N195": 1.018}}, {"atom": "H197", "bonds_angstrom": {"N195": 1.015}}, {"atom": "H198", "bonds_angstrom": {"N195": 1.016}}, {"atom": "Ge91", "bonds_angstrom": {"H194": 1.512, "O165": 1.765, "Ge88": 2.408, "Ge81": 2.443}, "bond_angles_degrees": [101.2, 105.3, 110.4, 110.4, 113.4, 115.2]}], "end": [{"atom": "H194", "bonds_angstrom": {"H198": 0.743}}, {"atom": "N195", "bonds_angstrom": {"H197": 1.015, "H196": 1.023, "Ge91": 1.92, "Ge126": 2.007}, "bond_angles_degrees": [103.4, 105.1, 109.1, 111.4, 111.8, 115.3]}, {"atom": "H196", "bonds_angstrom": {"N195": 1.023}}, {"atom": "H197", "bonds_angstrom": {"N195": 1.015}}, {"atom": "H198", "bonds_angstrom": {"H194": 0.743}}, {"atom": "Ge91", "bonds_angstrom": {"O165": 1.769, "N195": 1.92, "Ge81": 2.443, "Ge88": 2.474}, "bond_angles_degrees": [92.8, 98.6, 107.5, 112.5, 118.6, 120.7]}]}, "near_atoms_in_HSE06_angstrom": {"start": {"H198": [2.57, -1.21, 0.63], "H194": [1.13, -0.02, -0.23], "N195": [3.43, -1.0, 0.13], "H196": [4.16, -0.96, 0.83], "H197": [3.31, -0.06, -0.22], "Ge91": [0.69, -0.61, -1.55], "O156": [0.22, 1.62, 1.15], "O165": [-0.45, -1.84, -1.02], "Ge88": [-0.44, 1.06, -2.87], "O187": [-0.59, -2.18, 1.86], "Ge126": [1.85, 2.14, 1.6], "O145": [2.92, 1.67, 0.29], "O185": [-2.51, 1.49, 2.16], "Ge117": [0.62, -2.18, 3.1], "O148": [2.21, -2.34, 2.4], "Ge94": [-1.57, -3.08, -1.55], "Ge127": [-2.06, -3.05, 1.53], "O181": [-3.98, 0.39, -0.15], "O147": [2.2, 1.55, 3.21], "O164": [-3.49, -2.05, 1.36], "Ge81": [2.42, -1.81, -2.79], "Ge121": [-4.07, 1.17, 1.41], "Ge85": [-3.23, -1.81, -2.82], "Ge92": [3.82, 2.56, -1.05], "O158": [3.53, -3.69, 0.25], "Ge115": [3.62, -3.27, 1.94], "Ge95": [-4.77, -0.53, -1.45], "Ge90": [4.05, -2.65, -1.11], "O167": [-4.85, 0.07, 2.55], "O144": [4.95, -2.14, 2.09], "Ge119": [-4.78, -1.67, 2.48], "Ge84": [5.12, 1.04, -2.64], "O170": [-5.67, -1.94, -0.84]}, "top, those over 0.1 Å from the start": {"H198": [0.0, 0.0, 0.0], "H194": [-0.91, 0.27, -0.49], "N195": [1.2, -0.47, 0.03], "H196": [1.3, -1.28, 0.63], "H197": [1.94, 0.2, 0.2], "Ge91": [0.95, -0.97, -1.73], "O156": [0.27, 1.82, 1.24], "O165": [-0.1, -2.29, -1.24], "Ge88": [-0.42, 0.86, -2.55], "O187": [-0.77, -2.05, 1.91], "Ge126": [1.89, 2.28, 1.72], "O145": [2.96, 1.68, 0.44], "Ge117": [0.51, -2.09, 3.09], "O148": [2.03, -2.28, 2.24], "Ge94": [-1.54, -3.24, -1.54], "Ge127": [-2.18, -3.0, 1.56], "O181": [-4.07, 0.42, -0.09], "O147": [2.2, 1.68, 3.32], "O164": [-3.68, -2.11, 1.3], "Ge81": [2.69, -2.05, -2.93], "Ge85": [-3.2, -1.87, -2.71], "Ge92": [3.84, 2.46, -0.99], "O158": [3.4, -3.5, 0.12], "Ge115": [3.52, -3.07, 1.81], "Ge90": [4.29, -3.03, -1.33], "O167": [-4.78, 0.12, 2.64], "O144": [4.78, -1.89, 2.04], "Ge119": [-4.92, -1.6, 2.44], "O170": [-5.95, -1.78, -0.74]}, "end, those over 0.1 Å from the start": {"H198": [-1.57, -0.35, -0.13], "H194": [-2.3, -0.2, -0.08], "N195": [1.24, -0.44, 0.5], "H196": [0.4, -0.82, 0.94], "H197": [1.99, -1.07, 0.78], "Ge91": [0.9, -0.66, -1.38], "O156": [-0.13, 1.63, 0.66], "O165": [-0.2, -2.02, -1.11], "Ge88": [-0.34, 1.07, -2.64], "O187": [-0.7, -2.13, 1.96], "Ge126": [1.6, 1.44, 1.1], "O145": [2.85, 1.24, -0.23], "O185": [-2.63, 1.63, 2.14], "Ge117": [0.56, -2.43, 3.15], "O148": [2.09, -2.42, 2.31], "Ge127": [-2.18, -2.98, 1.55], "O181": [-4.3, 0.52, -0.04], "O147": [1.78, 1.12, 2.85], "O164": [-3.62, -2.0, 1.32], "Ge81": [2.57, -1.8, -2.74], "Ge121": [-4.24, 1.29, 1.53], "Ge85": [-3.22, -1.75, -2.69], "Ge92": [3.79, 2.43, -1.15], "O158": [3.43, -3.5, 0.14], "Ge115": [3.62, -3.09, 1.82], "Ge95": [-4.88, -0.47, -1.4], "Ge90": [4.23, -2.96, -1.35], "O167": [-4.82, 0.14, 2.72], "O144": [4.78, -1.8, 1.94], "Ge119": [-4.92, -1.58, 2.43], "Ge84": [5.19, 1.1, -2.73], "O170": [-5.95, -1.75, -0.79]}}, "run_times": ["r²SCAN relaxation in our DFT code (193 atoms): 119 s on 16 vCPUs (AMD EPYC).", "r²SCAN single point with a search for lower states in our DFT code, 4 runs (193 to 197 atoms): 159 to 334 s each on 16 vCPUs (AMD EPYC, AMD EPYC 9755, Intel Xeon 6975P-C).", "sketches of the reaction's routes from a model of springs: 5 s on 2 vCPUs (AMD EPYC).", "searches for saddles and their ends with a learned potential, and not DFT (197 atoms): 105 s on one shared H100.", "r²SCAN single point in our DFT code, 4 runs (197 atoms): 62 to 122 s each on 16 vCPUs (AMD EPYC, Intel Xeon).", "r²SCAN relaxation of a reaction's end in our DFT code, 10 runs (197 atoms): 106 to 528 s each on 16 vCPUs (AMD EPYC, Intel Xeon).", "search of the reaction's routes with the learned potential PET-MAD (197 atoms): 691 s on 16 vCPUs (AMD EPYC).", "r²SCAN elastic band in our DFT code (197 atoms): 1,013 s on 32 vCPUs (AMD EPYC).", "HSE06 relaxation in our DFT code (193 atoms): 317 s on 32 vCPUs (AMD EPYC).", "HSE06 single point with a search for lower states in our DFT code (193 atoms): 48 s on one H200.", "HSE06 relaxation of a reaction's end in our DFT code, 2 runs (197 atoms): 326 to 765 s each on 32 vCPUs (AMD EPYC, Intel Xeon).", "HSE06 elastic band in our DFT code (197 atoms): 3,894 s on 32 vCPUs (AMD EPYC).", "HSE06 single point with a search for lower states in our DFT code, 3 runs (197 atoms): 737 to 887 s each on 32 vCPUs (AMD EPYC, Intel Xeon).", "HISS single point with a search for lower states in our DFT code, 3 runs (197 atoms): 1,075 to 1,389 s each on 32 vCPUs (AMD EPYC, Intel Xeon).", "HISS single point with a search for lower states in our DFT code (193 atoms): 60 s on one H200.", "RPBE single point with a search for lower states in our DFT code, 4 runs (193 to 197 atoms): 150 to 205 s each on 16 vCPUs (AMD EPYC, Intel Xeon 6975P-C).", "r²SCAN+rVV10 single point with a search for lower states in our DFT code, 4 runs (193 to 197 atoms): 253 to 345 s each on 16 vCPUs (AMD EPYC, AMD EPYC 9755, Intel Xeon 6975P-C).", "r²SCAN displacements of hydrogen in our DFT code, 3 runs (197 atoms): 448 to 693 s each on 16 vCPUs (AMD EPYC, Intel Xeon)."]}